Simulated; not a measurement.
{"formula": "TaNb2Si6", "space_group": "C222", "property": "Bader charges", "method": {"name": "r²SCAN, with Bader's analysis of the density", "program": "our DFT code", "known_error": "In our tests on over 100 crystals, our DFT code's and VASP's mean charges of an element differed by 0.01 e in the median, and by about 0.3 e at most, in perchlorates, where our DFT code's match a calculation with all the electrons."}, "notes": ["A Bader charge is not an oxidation state: in a salt it's usually smaller, and in an alloy it also counts how the atoms share the space.", "Our own script averages the atoms' charges, and gives any maximum of the density on a bond between two like atoms of a non-metal or metalloid to those atoms.", "Electrons between the atoms, as in an electride, count as an atom's unless the density has a maximum there.", "The values leave out spin–orbit coupling."], "structure": {"cell": {"a": 4.791, "b": 8.294, "c": 6.572}, "sites": [["Ta", "2a", 0, 0, 0], ["Nb", "4k", 0.25, 0.25, 0.6676], ["Si", "4g", 0, 0.3417, 0], ["Si", "8l", 0.2373, 0.4205, 0.3334]], "relaxed_in": "r²SCAN", "starting_structure": "a calculated one from the Alexandria database"}, "values": {"mean_charges_e": {"Ta": 0.95, "Nb": 0.9, "Si": -0.46}, "mean_basin_volumes_Å3": {"Ta": 14.0, "Nb": 13.6, "Si": 14.9}}, "ground_state": {"method": "r²SCAN", "program": "our DFT code", "energy_above_hull_meV_per_atom": 0, "magnetic_order": "none"}, "run_times": {"this_property": ["Our DFT code, r²SCAN single point with Bader charges (9 atoms, 756 k-points): 38 s on 4 vCPUs (AMD EPYC)."]}}